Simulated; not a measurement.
{"material": "amorphous Si₄₀Al₃₈B₂₂ oxynitride with 17% N", "nominal_atomic_percent": {"Al": 14.8, "B": 8.57, "N": 10.38, "O": 50.66, "Si": 15.58}, "how_its_cells_were_made": "The learned potential PET-MAD-S 1.6 cooled 6 melts of about 99 atoms (starting temperature 4000 to 4400 K) at 110 to 120 K/ps, with its pressure corrected to DFT's, to 45% of their starting temperature, and then to 300 K in a few ps. VASP, in r²SCAN+rVV10 without spin, then relaxed each glass's atoms and volume at 0 K. Springs kept the hot anions from pairing. So fast a quench leaves more disorder than a real glass has, and the composition may really crystallise or unmix.", "caution": "Some of these results are doubtful; see the notes after them.", "cell": "Number 3 of 6. One cell's values scatter about the glass's.", "atoms_in_the_cell": {"Al": 14, "B": 8, "N": 10, "O": 50, "Si": 16}, "structure": {"method": "A learned potential's quench, last relaxed in r²SCAN+rVV10 by our DFT code.", "cubic_cell_side_angstrom": 10.514, "positions_angstrom": {"Al": [[10.45, 8.03, 8.68], [0.62, 7.24, 4.5], [8.15, 9.04, 3.67], [5.57, 6.67, 3.42], [6.61, 0.13, 5.55], [4.24, 3.4, 10.21], [5.34, 0.94, 8.6], [0.78, 4.2, 5.15], [6.68, 3.58, 9.72], [8.89, 2.85, 7.02], [6.01, 7.32, 6.16], [10.4, 8.52, 1.57], [10.11, 4.88, 8.54], [7.81, 6.9, 1.99]], "B": [[8.62, 8.21, 5.67], [1.95, 8.59, 6.7], [2.75, 1.22, 9.14], [5.61, 4.66, 1.98], [1.85, 4.72, 0.17], [10.31, 1.42, 5.04], [6.52, 2.57, 6.98], [7.48, 3.21, 4.73]], "N": [[0.6, 4.94, 10.32], [3.19, 9.84, 3.53], [7.97, 7.04, 6.1], [5.19, 2.1, 7.13], [3.79, 0.21, 9.31], [2.81, 9.72, 6.31], [1.56, 0.97, 8.26], [1.81, 7.36, 5.91], [4.79, 0.82, 4.72], [7.37, 2.22, 5.81]], "O": [[1.96, 4.31, 3.88], [7.65, 4.55, 4.94], [4.42, 4.71, 2.74], [0.42, 6.41, 8.01], [5.6, 6.95, 7.77], [7.55, 2.77, 3.43], [7.29, 3.13, 7.98], [5.47, 9.2, 0.12], [9.01, 8.98, 8.36], [9.68, 8.25, 4.73], [7.84, 0.41, 9.83], [5.07, 6.48, 5.02], [4.34, 3.54, 4.97], [1.53, 4.63, 6.63], [9.13, 4.67, 6.96], [3.1, 6.09, 8.09], [7.12, 7.63, 3.51], [4.81, 7.51, 2.11], [5.58, 2.19, 9.79], [8.54, 1.07, 1.68], [4.52, 0.62, 1.56], [1.24, 7.77, 2.85], [5.66, 3.97, 0.83], [3.05, 4.53, 0.49], [10.21, 1.33, 10.24], [10.25, 3.12, 8.29], [6.74, 0.03, 7.6], [7.21, 0.1, 3.67], [9.57, 1.02, 3.99], [8.0, 9.44, 5.59], [1.23, 8.8, 7.83], [10.24, 2.75, 5.49], [8.8, 8.65, 2.1], [8.17, 3.05, 10.46], [4.45, 6.84, 10.14], [8.87, 5.68, 9.53], [10.45, 7.65, 10.48], [6.59, 5.45, 2.49], [2.67, 1.89, 6.02], [9.37, 6.1, 1.75], [10.16, 5.65, 4.82], [5.13, 4.57, 9.01], [5.42, 9.08, 5.59], [2.84, 2.45, 9.67], [6.96, 7.16, 0.52], [2.96, 9.11, 0.94], [0.54, 0.5, 5.7], [0.82, 9.95, 1.89], [3.27, 2.26, 2.99], [9.27, 1.03, 7.75]], "Si": [[3.45, 3.77, 3.62], [4.61, 6.12, 8.71], [4.13, 10.07, 0.32], [1.88, 0.6, 6.64], [8.2, 10.35, 8.36], [9.87, 6.02, 0.24], [0.09, 1.6, 8.72], [1.83, 6.13, 7.11], [2.15, 9.16, 2.36], [4.0, 0.81, 3.07], [8.19, 1.31, 3.18], [8.67, 5.57, 5.69], [8.64, 1.55, 0.17], [5.44, 7.65, 0.62], [4.25, 2.15, 5.76], [3.99, 9.75, 5.08]]}}, "density": {"method": "The volume that VASP's r²SCAN+rVV10 gave after the learned potential's quench.", "known_error": "It was 4% from the measured density (root mean square) in 45 oxide glasses and dense films.", "g_per_cm3": 2.65}, "thermal_conductivity": {"method": "Calculated by the harmonic theory of Allen and Feldman, in r²SCAN+rVV10 without spin, by our plane-wave PAW DFT code. That relaxed the cell's atoms again at its volume, to 0.003 eV/Å, and found its force constants by perturbation theory, at 500 eV and Γ. They were interpolated to 4×4×4 wavevectors, with the long-ranged forces of the Born charges. A mode's diffusivity sums its couplings to the others by the heat flux, and we gave that sum's delta function a Gaussian's standard deviation of 1.7 meV, which is four spacings of the lower half of the modes. The modes have Bose–Einstein statistics, and the structure is frozen at every temperature. Anharmonicity, the long free paths of sound waves, any electrons' heat and a film's interfaces are left out.", "known_error": "It usually reads low, and it failed its check on films. For about 55 bulk oxide glasses at room temperature, it gave a median 0.8 of the measured value, and 0.65 to 1.1 for eight in ten. About a quarter of those were measured as diffusivities, which we multiplied by our own heat capacities. For 19 oxide and nitride films the median was 0.8 too, but that range was 0.5 to 1.6, and it predicted the changes between one laboratory's films no better than assuming none. In–Zn and In–Ga–Zn oxides read 0.45 to 0.75, and no oxide of Hf or Zr could be checked. Other temperatures are nearly unchecked, and the cold values can be much lower still, as Si₃N₄'s was at 100 K.", "at_300_k_w_per_m_k": 1.0, "along_x_y_and_z_at_300_k_w_per_m_k": [1.0, 0.947, 1.05], "by_temperature_w_per_m_k": {"100 K": 0.444, "150 K": 0.653, "200 K": 0.805, "250 K": 0.917, "300 K": 1.0, "400 K": 1.11, "500 K": 1.18, "600 K": 1.22}}, "dielectric_response": {"method": "Perturbation theory in r²SCAN+rVV10 by our DFT code, on a shifted 2×2×2 mesh, with the ions' part from the harmonic modes at Γ. One soft mode can dominate that part in a cell.", "known_error": "These weren't themselves checked against measurements. In 356 oxide cells both constants were a median 2% above those of a method in VASP, whose static constant erred by about 25% against measured oxides. That one was 1.6 to 1.8 times too high for five of nine films with much La or Zr, and only 0.4 to 0.6 of the four highest measured constants, those of Nb₂O₅, SrTa₂O₆, LaLuO₃ and a bismuth borate.", "electronic_dielectric_constant": 2.68, "static_dielectric_constant": 5.88, "mean_born_charges_e": {"Al": 2.81, "B": 2.03, "N": -2.01, "O": -1.72, "Si": 3.17}}, "notes_on_the_results": {"caution": ["In this cell, as last relaxed in r²SCAN+rVV10 by our DFT code, boron has only two neighbours within 2 Å at 1 of 8 sites. The learned potential's fast quench often leaves such atoms, which a real glass needn't have. In r²SCAN+rVV10, cells with them typically have a harmonic mode at 1,800 to 2,100 cm⁻¹, which cells without them lack."]}, "run_times": ["r²SCAN+rVV10 relaxation, perturbation theory with a field and Allen–Feldman sums in our DFT code (98 atoms): 354 s on 16 vCPUs (AMD EPYC)."]}